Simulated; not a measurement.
{"formula": "MgIn2Al", "space_group": "P4mm", "property": "orbital make-up of the electronic states", "method": {"name": "r²SCAN, with Löwdin's projections of the states", "program": "our DFT code", "known_error": "In our tests on 61 crystals, our DFT code and VASP agreed within 0.05 eV on a centre and 1 point on a share nine times in ten, but another choice of orbitals often changes a share by 10 to 60% of itself, and typically moves a centre by 0.1 eV, or by 0.3 for an early metal's d and 0.7 for a metal's p."}, "notes": ["Our DFT code projects the states on free atoms' orbitals, made orthogonal by Löwdin's method, and our own script averages over energy, so counts and shares are approximate.", "A shell's centre is the mean energy of the middle 80% of its filled states, over all its element's atoms, and its marks are the means around their 10% and 90% points. Its count includes its share of the bonds, so a formally empty shell has one too.", "Energies are from the Fermi level, and states are counted down to −17 eV. A shell may have gaps between its marks, so its centre is a mean and needn't be a level. Weight in a distant band can pull a mark far out, and the centre too.", "Densities of states are of both spins, and are converged to about 5%, except beside narrow peaks and in dips. Those at the Fermi level are averaged over about 0.1 eV, so beside a steep edge they take in its tail.", "The rest of the states lies in shells that aren't named, such as most elements' outer s, or in no orbital, as between the atoms. Most metals' empty p shells aren't projected on, so their neighbours' counts and shares take in part of that weight.", "These states are calculated without spin–orbit coupling, which would split In 5p."], "structure": {"cell": {"a": 3.209, "c": 8.656}, "sites": [["Mg", "1a", 0, 0, 0], ["In", "1a", 0, 0, 0.4597], ["In", "1b", 0.5, 0.5, 0.7458], ["Al", "1b", 0.5, 0.5, 0.2209]], "relaxed_in": "r²SCAN", "starting_structure": "a calculated one from the Alexandria database"}, "values": {"filled_shells": {"In 5s": {"electrons_per_atom": 1.3, "centre_eV": -4.83, "lower_mark_eV": -8.8, "upper_mark_eV": -1.0}, "In 5p": {"electrons_per_atom": 2.0, "centre_eV": -3.69, "lower_mark_eV": -7.9, "upper_mark_eV": -0.7}, "Al 3p": {"electrons_per_atom": 2.4, "centre_eV": -3.35, "lower_mark_eV": -7.3, "upper_mark_eV": -0.6}}, "states_at_the_fermi_level_per_eV_per_atom": 0.4, "mean_states_per_eV_per_atom_in_ranges_from_the_fermi_level": {"−1.5 to 0 eV": 0.39, "−0.3 to 0 eV": 0.39, "0 to 0.3 eV": 0.4, "0 to 1.5 eV": 0.43}, "shares_at_the_fermi_level_percent": {"In 5p": 36, "Al 3p": 24, "In 5s": 18, "the rest": 22}, "states_at_the_fermi_level_per_eV_per_atom_of_its_element": {"In 5s": 0.14, "In 5p": 0.29, "Al 3p": 0.38}}, "ground_state": {"method": "r²SCAN", "program": "our DFT code", "energy_above_hull_meV_per_atom": 123, "magnetic_order": "none"}, "notes_on_the_results": {"notes": ["Within 1.5 eV of the Fermi level the density of states, per eV and atom and averaged over about 0.1 eV, is highest (0.47) at +0.75 eV. Within 1.5 eV of the Fermi level it is lowest (0.34) at −1.35 eV."]}, "run_times": {"this_property": ["Our DFT code, r²SCAN single point with density of states (4 atoms, 484 k-points, 3,200-point k-mesh for the density of states): 52 s on 4 vCPUs (Intel Xeon)."]}}